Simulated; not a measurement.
{"material": "LaS on 4H-SiC(0001)", "family": "contacts to silicon carbide", "design": {"semiconductor": "4H-SiC", "face": "(0001)", "contact": "LaS"}, "name": "LaS on 4H-SiC(0001)", "semiconductor": "4H-SiC", "semiconductor_face": "(0001)", "contact": "LaS", "contact_structure": "relaxed from COD 1539531", "contact_space_group": "Fm-3m", "spin": "none, so any magnetic order is left out", "terminating_element": null, "segregated_element": null, "method": "Periodic cells of alternating semiconductor and contact, each with two interfaces and its own orientation of the contact, which takes the strain. The learned potential PET-MAD chose each cell's endings and arrangement. Our DFT code then relaxed all but the semiconductor's middle in r²SCAN (PAW, 480 eV). A barrier joins r²SCAN's Fermi level to the bulk's HSE06 band edges through the electrostatic potential in that middle, with spin–orbit coupling in the valence edge. It is the named face's, and the interface energy is the mean of that face's and the opposite one's. The interface energy is against the bulk semiconductor and the strained contact, whose strain energy is the learned potential's, at the chemical potentials given, which are in the middle of any range that is left free, and against the pure element for any added atoms. That with no reservoir has each cell at the potentials that favour it least, of those that the two crystals allow. A relaxation has settled once its forces are under 0.12 eV/Å and the next step promises under 0.03 eV, or once they are under 0.35 eV/Å and two steps have gained under 0.03 eV.", "check_against_measurements": {"summary": "This method failed its comparison with measurements on such contacts. Against 8 published barriers of cleanly laid or reacted contacts on bare 6H-SiC, it was 0.39 eV off (root mean square), and 0.18 eV too high on average. Seven more, on oxygen-covered 3C-SiC, were 0.71 eV too low. Over all 15, the difference between two contacts was 0.51 eV off, which is worse than the 0.41 eV of predicting none, and had the right sign in only 12 of 23 pairs that differ by 0.2 eV or more. Most compounds, and interface energies, are unchecked. The calculated gaps are 0.11 to 0.14 eV under the measured ones in Hara's thesis (Kyoto University). So these values are this method's, and aren't known to be a real contact's.", "properties": {}}, "notes": ["with one cell, the barrier is that of the arrangement found, and another search could give a different one", "on this polar face the barrier is rough, as the potential's slope in the semiconductor's middle is followed in a straight line to the face", "every interface is clean and at 0 K; the search lets the outer 3 to 4 Å of each crystal mix, which for a reactive metal can take up most or all of the contact, as that may be only 11 Å thick", "the search is short and can miss the lowest arrangement, and the barriers have no image lowering or band bending", "the k-mesh is shifted to leave out the zone's centre, so states at a band's very edge aren't sampled; a negative barrier means that the Fermi level lies in the band, and its size is rough", "VASP supplied the band edges' small steps from the k-mesh to the true extrema, and the spin–orbit shift", "the search could add or remove outer atoms, so the element that meets the contact needn't be the one that usually ends this face"], "electron_barrier_eV": 0.85, "hole_barrier_eV": 2.28, "hse06_band_gap_eV": 3.14, "interface_energy_J_per_m2": 2.18, "interface_energy_with_no_reservoir_J_per_m2": 2.57, "values_are": "means over the cells", "cells_without_a_result": 0, "barrier_standard_error_eV": 0.27, "barrier_standard_error_is": "from the 0.27 eV by which such a contact's cells usually scatter", "chemical_potentials_against_the_elements_eV": {"Si": -0.36, "C": -0.36, "La": -2.44, "S": -2.44}, "cells": [{"contact_face": "(111)", "contact_strains_percent": [-2.3, -2.3], "area_angstrom2": 57.4, "formula": "C63La16S15Si64", "electron_barrier_eV": 0.85, "hole_barrier_eV": 2.28, "interface_energy_J_per_m2": 2.18, "rough_electron_barrier_at_the_opposite_face_eV": 2.12, "k_mesh": [4, 4, 1], "largest_force_eV_per_angstrom": 0.076, "relaxation_settled": true, "thickest_mixed_layer_angstrom": 0.0, "contact_atoms": 31, "contact_atoms_over_3.6_angstrom_from_the_semiconductors": 21, "structure_from_the_learned_potential": {"lattice_angstrom": [[-1.538, 7.991, 0.0], [-6.152, -5.327, 0.0], [0.004, 1.755, 37.304]], "species": ["S", "S", "S", "S", "La", "La", "La", "La", "C", "C", "C", "C", "C", "C", "C", "Si", "Si", "Si", "Si", "Si", "Si", "Si", "C", "C", "C", "C", "C", "C", "C", "Si", "Si", "Si", "Si", "Si", "Si", "Si", "C", "C", "C", "C", "C", "C", "C", "Si", "Si", "Si", "Si", "Si", "Si", "Si", "C", "C", "C", "C", "C", "C", "C", "Si", "Si", "Si", "Si", "Si", "Si", "Si", "C", "C", "C", "C", "C", "C", "C", "Si", "Si", "Si", "Si", "Si", "Si", "Si", "C", "C", "C", "C", "C", "C", "C", "Si", "Si", "Si", "Si", "Si", "Si", "Si", "C", "C", "C", "C", "C", "C", "C", "Si", "Si", "Si", "Si", "Si", "Si", "Si", "C", "C", "C", "C", "C", "C", "C", "Si", "Si", "Si", "Si", "Si", "Si", "Si", "Si", "C", "C", "C", "C", "C", "C", "C", "Si", "Si", "Si", "Si", "Si", "Si", "Si", "S", "S", "S", "La", "La", "La", "La", "S", "S", "S", "S", "La", "La", "La", "La", "S", "S", "S", "S", "La", "La", "La", "La"], "cartesian_positions_angstrom": [[-1.534, 2.685, -14.379], [-5.322, 3.99, -14.26], [-4.668, -0.022, -14.253], [-2.326, 6.746, -14.256], [-6.095, -4.276, -12.545], [-3.738, 2.119, -12.543], [-0.936, 4.88, -12.542], [-3.085, -1.765, -12.348], [-1.541, 2.662, -10.469], [-3.082, 0.012, -10.465], [-3.067, 5.32, -10.467], [-4.627, -2.673, -10.465], [-6.178, 0.006, -10.344], [-4.611, 2.639, -10.345], [-7.675, 2.678, -10.348], [-1.513, -0.871, -9.809], [-4.647, -0.874, -9.807], [-4.615, 4.405, -9.808], [-6.154, 1.775, -9.785], [-3.047, 1.754, -9.74], [-6.153, -3.516, -9.74], [-1.573, 4.419, -9.741], [-1.546, -0.893, -7.895], [-4.609, -0.895, -7.893], [-4.614, 4.445, -7.893], [-6.153, 1.774, -7.869], [-1.549, 4.432, -7.858], [-6.153, -3.543, -7.858], [-3.068, 1.768, -7.857], [-3.076, -1.778, -7.26], [-6.146, 3.549, -7.251], [-4.619, 0.881, -7.251], [-1.541, 6.219, -7.252], [-3.086, 3.549, -7.242], [-1.534, 0.878, -7.242], [-6.149, -1.769, -7.242], [-1.536, 0.884, -5.347], [-3.08, 3.55, -5.347], [-6.151, -1.773, -5.347], [-1.54, 6.215, -5.351], [-3.076, -1.776, -5.356], [-4.613, 0.884, -5.351], [-6.15, 3.553, -5.351], [-6.15, -3.552, -4.729], [-1.54, 4.44, -4.729], [-4.612, -0.889, -4.728], [-6.152, 1.775, -4.732], [-1.538, -0.891, -4.728], [-3.076, 1.773, -4.729], [-4.616, 4.44, -4.728], [-6.152, -3.552, -2.836], [-1.538, 4.44, -2.836], [-4.614, -0.888, -2.836], [-6.152, 1.776, -2.836], [-1.538, -0.888, -2.836], [-3.076, 1.776, -2.836], [-4.614, 4.44, -2.836], [-4.614, -2.664, -2.205], [-6.152, 0.0, -2.205], [-3.076, 0.0, -2.205], [-4.614, 2.664, -2.205], [0.0, 0.0, -2.205], [-1.538, 2.664, -2.205], [-3.076, 5.327, -2.205], [-4.614, -2.664, -0.312], [-6.152, 0.0, -0.312], [-3.076, 0.0, -0.312], [-4.614, 2.664, -0.312], [0.0, 0.0, -0.312], [-1.538, 2.664, -0.312], [-3.076, 5.327, -0.312], [-6.152, -3.552, 0.312], [-1.538, 4.44, 0.312], [-4.614, -0.888, 0.312], [-6.152, 1.776, 0.312], [-1.538, -0.888, 0.312], [-3.076, 1.776, 0.312], [-4.614, 4.44, 0.312], [-6.152, -3.552, 2.199], [-1.538, 4.44, 2.199], [-4.614, -0.888, 2.199], [-6.152, 1.776, 2.199], [-1.538, -0.888, 2.199], [-3.076, 1.776, 2.199], [-4.614, 4.44, 2.199], [-1.538, 0.888, 2.83], [-3.076, 3.552, 2.83], [-6.152, -1.776, 2.83], [-1.538, 6.215, 2.83], [-3.076, -1.776, 2.83], [-4.614, 0.888, 2.83], [-6.152, 3.552, 2.83], [-1.536, 0.886, 4.736], [-3.073, 3.549, 4.742], [-6.15, -1.771, 4.742], [-1.54, 6.215, 4.742], [-3.077, -1.774, 4.736], [-4.611, 0.892, 4.736], [-6.15, 3.553, 4.728], [-6.147, -3.552, 5.335], [-1.538, 4.44, 5.347], [-4.61, -0.88, 5.345], [-6.151, 1.781, 5.335], [-1.544, -0.888, 5.346], [-3.071, 1.771, 5.346], [-4.616, 4.438, 5.336], [-6.138, -3.557, 7.24], [-6.15, 1.793, 7.239], [-4.626, 4.435, 7.24], [-4.61, -0.87, 7.263], [-1.551, -0.892, 7.264], [-3.063, 1.768, 7.264], [-1.536, 4.442, 7.286], [-4.614, -2.651, 7.855], [-4.604, 2.662, 7.856], [-1.545, 7.988, 7.856], [-6.138, 0.039, 7.841], [-3.112, 5.321, 7.842], [-1.512, 2.638, 7.841], [-3.075, 0.002, 7.898], [-1.537, 4.442, 10.024], [-4.611, -2.628, 9.749], [-4.586, 2.648, 9.751], [-1.567, 7.98, 9.75], [-6.159, 0.067, 9.801], [-1.477, 2.642, 9.802], [-3.127, 5.29, 9.805], [-3.076, 0.003, 9.891], [-1.527, -0.932, 10.394], [-3.039, 1.813, 10.395], [-4.66, -0.87, 10.395], [-6.06, -3.595, 10.443], [-4.7, 4.387, 10.446], [-6.156, 1.88, 10.448], [-6.151, 3.562, 12.264], [-2.695, 2.133, 12.534], [-5.108, -0.724, 12.534], [-2.969, 6.606, 12.535], [-6.812, 1.309, 14.205], [-3.874, 4.113, 14.205], [-6.232, -2.733, 14.214], [-3.078, 0.006, 14.412], [-6.152, 3.554, 15.977], [-3.004, 6.222, 16.02], [-5.418, -0.503, 16.02], [-2.348, 2.286, 16.02], [-1.537, 4.441, 17.784], [-4.632, 1.776, 17.763], [-0.758, 0.463, 17.762], [-3.834, -2.235, 17.762], [-6.918, 1.34, 19.52], [-3.853, 3.995, 19.52], [-6.146, -2.668, 19.521], [-3.074, 0.001, 19.495], [-2.322, 2.21, 21.228], [-5.362, -0.453, 21.227], [-3.074, 6.235, 21.228], [-6.152, 3.551, 21.251]]}, "structure_relaxed_in_r2scan": {"lattice_angstrom": [[-1.538, 7.991, 0.0], [-6.152, -5.327, 0.0], [-0.015, 1.802, 37.209]], "species": ["S", "S", "S", "S", "La", "La", "La", "La", "C", "C", "C", "C", "C", "C", "C", "Si", "Si", "Si", "Si", "Si", "Si", "Si", "C", "C", "C", "C", "C", "C", "C", "Si", "Si", "Si", "Si", "Si", "Si", "Si", "C", "C", "C", "C", "C", "C", "C", "Si", "Si", "Si", "Si", "Si", "Si", "Si", "C", "C", "C", "C", "C", "C", "C", "Si", "Si", "Si", "Si", "Si", "Si", "Si", "C", "C", "C", "C", "C", "C", "C", "Si", "Si", "Si", "Si", "Si", "Si", "Si", "C", "C", "C", "C", "C", "C", "C", "Si", "Si", "Si", "Si", "Si", "Si", "Si", "C", "C", "C", "C", "C", "C", "C", "Si", "Si", "Si", "Si", "Si", "Si", "Si", "C", "C", "C", "C", "C", "C", "C", "Si", "Si", "Si", "Si", "Si", "Si", "Si", "Si", "C", "C", "C", "C", "C", "C", "C", "Si", "Si", "Si", "Si", "Si", "Si", "Si", "S", "S", "S", "La", "La", "La", "La", "S", "S", "S", "S", "La", "La", "La", "La", "S", "S", "S", "S", "La", "La", "La", "La"], "cartesian_positions_angstrom": [[-1.524, 2.664, -14.377], [-5.299, 3.978, -14.263], [-4.656, -0.041, -14.262], [-2.304, 6.734, -14.265], [-6.064, -4.257, -12.519], [-3.707, 2.069, -12.519], [-0.95, 4.85, -12.523], [-3.068, -1.78, -12.307], [-1.537, 2.662, -10.468], [-3.073, 0.022, -10.473], [-3.053, 5.314, -10.473], [-4.633, -2.676, -10.476], [-6.165, 0.005, -10.354], [-4.612, 2.647, -10.358], [-7.675, 2.673, -10.354], [-1.507, -0.869, -9.809], [-4.643, -0.874, -9.81], [-4.609, 4.404, -9.81], [-6.151, 1.774, -9.787], [-3.045, 1.76, -9.732], [-6.154, -3.52, -9.732], [-1.563, 4.42, -9.733], [-1.545, -0.892, -7.89], [-4.606, -0.894, -7.89], [-4.612, 4.447, -7.89], [-6.151, 1.775, -7.865], [-1.544, 4.434, -7.855], [-6.152, -3.544, -7.855], [-3.068, 1.772, -7.855], [-3.075, -1.776, -7.258], [-6.144, 3.548, -7.253], [-4.62, 0.883, -7.253], [-1.538, 6.223, -7.253], [-3.085, 3.554, -7.242], [-1.535, 0.878, -7.242], [-6.144, -1.769, -7.242], [-1.536, 0.885, -5.345], [-3.079, 3.551, -5.345], [-6.15, -1.772, -5.345], [-1.541, 6.216, -5.349], [-3.076, -1.776, -5.352], [-4.613, 0.884, -5.349], [-6.149, 3.554, -5.349], [-6.149, -3.551, -4.73], [-1.539, 4.441, -4.73], [-4.611, -0.888, -4.729], [-6.151, 1.776, -4.733], [-1.539, -0.89, -4.729], [-3.077, 1.773, -4.73], [-4.615, 4.442, -4.729], [-6.152, -3.552, -2.836], [-1.538, 4.44, -2.836], [-4.614, -0.888, -2.836], [-6.152, 1.776, -2.836], [-1.538, -0.888, -2.836], [-3.076, 1.776, -2.836], [-4.614, 4.44, -2.836], [-4.614, -2.664, -2.205], [-6.152, 0.0, -2.205], [-3.076, 0.0, -2.205], [-4.614, 2.664, -2.205], [0.0, 0.0, -2.205], [-1.538, 2.664, -2.205], [-3.076, 5.327, -2.205], [-4.614, -2.664, -0.312], [-6.152, 0.0, -0.312], [-3.076, 0.0, -0.312], [-4.614, 2.664, -0.312], [0.0, 0.0, -0.312], [-1.538, 2.664, -0.312], [-3.076, 5.327, -0.312], [-6.152, -3.552, 0.312], [-1.538, 4.44, 0.312], [-4.614, -0.888, 0.312], [-6.152, 1.776, 0.312], [-1.538, -0.888, 0.312], [-3.076, 1.776, 0.312], [-4.614, 4.44, 0.312], [-6.152, -3.552, 2.199], [-1.538, 4.44, 2.199], [-4.614, -0.888, 2.199], [-6.152, 1.776, 2.199], [-1.538, -0.888, 2.199], [-3.076, 1.776, 2.199], [-4.614, 4.44, 2.199], [-1.538, 0.888, 2.83], [-3.076, 3.552, 2.83], [-6.152, -1.776, 2.83], [-1.538, 6.215, 2.83], [-3.076, -1.776, 2.83], [-4.614, 0.888, 2.83], [-6.152, 3.552, 2.83], [-1.536, 0.884, 4.729], [-3.072, 3.552, 4.733], [-6.153, -1.773, 4.732], [-1.54, 6.214, 4.732], [-3.081, -1.775, 4.729], [-4.611, 0.892, 4.729], [-6.152, 3.551, 4.728], [-6.151, -3.55, 5.343], [-1.537, 4.44, 5.357], [-4.617, -0.88, 5.347], [-6.152, 1.775, 5.343], [-1.543, -0.895, 5.346], [-3.067, 1.775, 5.347], [-4.613, 4.438, 5.342], [-6.147, -3.551, 7.234], [-6.155, 1.778, 7.235], [-4.614, 4.436, 7.233], [-4.621, -0.87, 7.245], [-1.552, -0.904, 7.245], [-3.055, 1.776, 7.246], [-1.539, 4.439, 7.26], [-4.611, -2.651, 7.838], [-4.604, 2.656, 7.839], [-1.552, 7.985, 7.838], [-6.17, 0.016, 7.892], [-3.081, 5.303, 7.894], [-1.512, 2.672, 7.895], [-3.076, 0.002, 7.869], [-1.538, 4.443, 10.607], [-4.615, -2.629, 9.717], [-4.582, 2.647, 9.719], [-1.569, 7.971, 9.717], [-6.178, 0.04, 9.812], [-1.49, 2.669, 9.817], [-3.097, 5.286, 9.814], [-3.078, 0.0, 9.819], [-1.54, -0.931, 10.341], [-3.038, 1.798, 10.342], [-4.654, -0.867, 10.34], [-6.087, -3.589, 10.388], [-4.677, 4.402, 10.392], [-6.153, 1.849, 10.39], [-6.165, 3.552, 12.211], [-2.844, 1.988, 12.51], [-4.92, -0.8, 12.511], [-3.024, 6.793, 12.512], [-6.807, 1.178, 13.996], [-3.8, 4.17, 14.003], [-6.345, -2.704, 14.004], [-3.086, 0.005, 14.44], [-6.163, 3.564, 15.829], [-2.988, 6.196, 15.958], [-5.455, -0.51, 15.96], [-2.341, 2.326, 15.955], [-1.542, 4.451, 17.733], [-4.648, 1.798, 17.636], [-0.754, 0.478, 17.643], [-3.849, -2.238, 17.648], [-6.924, 1.365, 19.41], [-3.864, 4.002, 19.411], [-6.148, -2.664, 19.42], [-3.082, 0.008, 19.373], [-2.328, 2.227, 21.133], [-5.37, -0.432, 21.135], [-3.08, 6.254, 21.14], [-6.151, 3.574, 21.15]]}}], "notes_on_the_results": {"notes": ["the search could add or remove atoms at the chemical potentials given, as if from a reservoir, and the interface energy includes what that gained; had the two crystals been their only source, with pure elements left over, the same cells would give 2.57 J/m², or less if those elements reacted in turn"]}, "run_times": ["structure search with the learned potential PET-MAD (158 atoms): 994 s on 16 vCPUs (AMD EPYC).", "r²SCAN relaxation in our DFT code (158 atoms): 251 s on 16 vCPUs (Intel Xeon).", "r²SCAN single point in our DFT code (158 atoms): 417 s on 16 vCPUs (Intel Xeon)."]}